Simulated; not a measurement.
{"formula": "LaMg3Bi3", "space_group": "R-3", "property": "Bader charges", "method": {"name": "r²SCAN+rVV10, with Bader's analysis of the density", "program": "our DFT code", "known_error": "In our tests on over 100 crystals, our DFT code's and VASP's mean charges of an element differed by 0.01 e in the median, and by about 0.3 e at most, in perchlorates, where our DFT code's match a calculation with all the electrons."}, "notes": ["A Bader charge is not an oxidation state: in a salt it's usually smaller, and in an alloy it also counts how the atoms share the space.", "Our own script averages the atoms' charges, and gives any maximum of the density on a bond between two like atoms of a non-metal or metalloid to those atoms.", "The values leave out spin–orbit coupling.", "The remaining notes are on the crystal's structure and ground state.", "Without spin–orbit coupling, the gap in r²SCAN+rVV10 of a compound of Pb, Bi or Po can be far wider than the real one, as it is in PbTe and Bi₂Te₃.", "With spin–orbit coupling a gap in r²SCAN+rVV10 is usually too narrow, so it needn't be nearer the real one than the gap without."], "structure": {"cell": {"a": 8.25, "c": 22.95}, "sites": [["La", "6c", 0, 0, 0.1663], ["Mg", "18f", 0.0022, 0.3343, 0.6235], ["Bi", "18f", 0.0014, 0.3319, 0.42]], "relaxed_in": "r²SCAN+rVV10", "starting_structure": "a guess, made by putting other elements into another crystal's structure, and relaxing or resizing it with learned potentials"}, "values": {"mean_charges_e": {"La": 1.57, "Mg": 1.51, "Bi": -2.04}, "mean_basin_volumes_Å3": {"La": 25.0, "Mg": 8.4, "Bi": 58.2}}, "ground_state": {"method": "r²SCAN+rVV10", "program": "our DFT code", "energy_above_hull_meV_per_atom": 0, "magnetic_order": "none"}, "run_times": {"this_property": ["Our DFT code, r²SCAN+rVV10 single point with Bader charges (14 atoms, 98 k-points): 15 s on 16 vCPUs (AMD EPYC)."]}}